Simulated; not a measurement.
{"formula": "(C3H5ON2)(NO3)", "space_group": "Cc", "property": "band gap under pressure", "method": {"name": "r²SCAN+rVV10, from cells of slightly less and more volume with the shape and atoms relaxed, at 0 K", "program": "dft", "known_error": "In our tests of r²SCAN on nine mostly stiff crystals without moments, the gap's dE/d ln V was on average 1.0 eV from the measured one and its dE/dP 7 meV per GPa, though a soft crystal's error per GPa can be many times that."}, "notes": ["Its molecules, chains or layers are only weakly bound to one another, so the modulus, and any slope per GPa, is rough.", "The remaining notes are on the crystal's structure and ground state.", "In a crystal of molecules, the gap in r²SCAN+rVV10 was typically 35 to 45% narrower than by G₀W₀ in our tests."], "caution": "Some of these results are doubtful; see the notes after them.", "values": {"gap_slope_with_pressure_meV_per_GPa": -47.2, "gap_slope_with_log_volume_eV": 0.89, "least_direct_gap_slope_with_log_volume_eV": 0.02, "hydrostatic_bulk_modulus_GPa": 18.8}, "structure": {"cell": {"a": 3.463, "b": 17.273, "c": 8.976, "beta": 89.92}, "sites": [["C", "4a", 0, 0.0817, 0], ["C", "4a", 0.0193, 0.0949, 0.8505], ["C", "4a", 0.2573, 0.1978, 0.9684], ["H", "4a", 0.1788, 0.1529, 0.1836], ["H", "4a", 0.3676, 0.1629, 0.6374], ["H", "4a", 0.3902, 0.2533, 0.9874], ["H", "4a", 0.389, 0.4675, 0.5597], ["H", "4a", 0.4368, 0.4392, 0.2559], ["O", "4a", 0.0505, 0.4046, 0.0485], ["O", "4a", 0.0816, 0.4437, 0.8192], ["O", "4a", 0.2503, 0.2044, 0.7052], ["O", "4a", 0.271, 0.1618, 0.3735], ["N", "4a", 0.1445, 0.1459, 0.0697], ["N", "4a", 0.1809, 0.1671, 0.8356], ["N", "4a", 0.4683, 0.1037, 0.4114]], "relaxed_in": "r²SCAN+rVV10", "starting_structure": "a measured one from the Crystallography Open Database"}, "ground_state": {"method": "r²SCAN+rVV10", "program": "dft", "energy_above_hull_meV_per_atom": 532, "band_gap_eV": 4.04, "magnetic_order": "none"}, "notes_on_the_results": {"notes": ["With 2% less and more volume (steps of 0.02 in ln V), and the shape and atoms relaxed, the pressure changes by +0.40 and −0.35 GPa, which is a bulk modulus of 18.8 GPa. Each 1% of volume changes a by 0.62%, b by 0.26% and c by 0.12%, and the angles too.", "The r²SCAN+rVV10 gap changes by −19 meV when squeezed and by +17 meV when stretched, so dE/d ln V is 0.89 eV and dE/dP is −47.2 meV per GPa.", "The least direct gap changes by 0 meV when squeezed and by +1 meV when stretched, so its dE/d ln V is 0.02 eV and its dE/dP is −1.3 meV per GPa.", "A slope of under 1 eV in the volume is within the method's error, so even its sign is unsure.", "The remaining notes are on the crystal's structure and ground state.", "Its volume ends 6% smaller than in the measured structure from which it began. The calculation leaves out thermal and zero-point expansion."]}, "run_times": {"this_property": ["r²SCAN+rVV10 relaxation in a fixed cell, 9 runs (30 atoms, 180 k-points): from 26 s (1 step) to 79 s (8 steps) on 16 vCPUs (Intel Xeon), summing to 7.7 min.", "r²SCAN+rVV10 single point with band energies, 3 runs (30 atoms, 40 k-points, bands at 67 k-points): 12 to 16 s each on 16 vCPUs (Intel Xeon), summing to 43 s.", "Together these used 2.2 vCPU-hours."]}}